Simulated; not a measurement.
{"formula": "Na2Zn3(SeO3)4", "space_group": "C2/c", "property": "relaxed structure and ground state", "method": {"name": "vdW-DF3-opt2", "program": "VASP 6.6.1", "in_general": "The crystal is relaxed with density functional theory in VASP, a plane-wave PAW code, using vdW-DF3-opt2, a nonlocal van der Waals functional, with spin. DFT starts from a learned potential's guess (PET-MAD or PET-OMat) where that lies near the starting structure, and from the starting structure too where the guess goes far. A few collinear magnetic orders are tried wherever a moment survives, and the relaxation keeps the starting symmetry unless such an order lowers it. All this is at 0 K, for perfectly ordered crystals, without zero-point energy, spin–orbit coupling or a Hubbard U. VASP gives the energies, forces and stresses, and our own optimiser moves the atoms and the cell, with the stress corrected for the finite cutoff."}, "structure": {"cell": {"a": 12.082, "b": 6.671, "c": 14.72, "beta": 90.63}, "sites": [["Na", "8f", 0.1261, 0.1394, 0.4636], ["Zn", "4e", 0, 0.2318, 0.25], ["Zn", "8f", 0.0085, 0.3101, 0.8685], ["Se", "8f", 0.1426, 0.3249, 0.0683], ["Se", "8f", 0.1869, 0.1013, 0.7337], ["O", "8f", 0.0307, 0.4018, 0.1404], ["O", "8f", 0.0659, 0.2033, 0.9852], ["O", "8f", 0.1014, 0.0881, 0.6385], ["O", "8f", 0.1324, 0.312, 0.7845], ["O", "8f", 0.1316, 0.0939, 0.2982], ["O", "8f", 0.179, 0.4552, 0.522]], "relaxed_in": "vdW-DF3-opt2", "starting_structure": "a measured one from the Crystallography Open Database", "before_relaxation": {"space_group": "C2/c", "cell": {"a": 12.141, "b": 6.731, "c": 14.552, "beta": 90.17}, "sites": [["Na", "8f", 0.1274, 0.1345, 0.463], ["Zn", "4e", 0, 0.2201, 0.25], ["Zn", "8f", 0.005, 0.3173, 0.8678], ["Se", "8f", 0.1392, 0.3296, 0.0681], ["Se", "8f", 0.1821, 0.1061, 0.7315], ["O", "8f", 0.0286, 0.393, 0.1397], ["O", "8f", 0.0703, 0.2133, 0.9828], ["O", "8f", 0.1, 0.0855, 0.6373], ["O", "8f", 0.1248, 0.3113, 0.7776], ["O", "8f", 0.1312, 0.0825, 0.2971], ["O", "8f", 0.1694, 0.4487, 0.5275]]}}, "values": {"volume_Å3_per_atom": 14.12, "density_g_per_cm3": 4.2, "formation_energy_eV_per_atom": -1.302, "band_gap_eV": 3.52, "least_direct_gap_eV": 3.6, "magnetic_order": "none"}, "measured": ["Measured at 293 K: a = 12.141 Å, b = 6.731 Å, c = 14.552 Å and β = 90.17° (Lü et al., Journal of Solid State Chemistry, 2016; COD 1560651). The relaxed volume is 0.2% smaller. In the measured cell, the relaxed fractional coordinates put every atom within 0.15 Å of its measured place."], "notes_on_the_results": {"notes": ["Relaxed Na₂Zn₃(SeO₃)₄: space group C2/c, 42 atoms in the primitive cell, 14.12 Å³ per atom, 4.20 g/cm³", "Neighbours: Na has 7 O (6 at 2.36 to 2.62 and 1 at 2.99 Å) [1 more O at 3.47 Å]. Zn1 and Zn2 have 4 O at 1.95 to 2.01 Å [ZnO₄, with angles of 90 to 124°]. Se1 and Se2 have 3 O at 1.68 to 1.80 Å [SeO₃ trigonal pyramid]. O1 has 1 Se at 1.80 Å, 2 Zn at 1.98 and 2.01 Å and 1 Na at 2.99 Å. O2 has 1 Se at 1.73 Å, 1 Zn at 1.98 Å (Se–O–Zn 129°) and 2 Na at 2.42 and 2.48 Å. O3 and O5 have 1 Se at 1.73 to 1.75 Å, 1 Zn at 1.96 to 1.99 Å (Se–O–Zn 113 to 118°) and 1 Na at 2.46 to 2.62 Å. O4 has 1 Se at 1.73 Å and 1 Zn at 1.95 Å (Se–O–Zn 125°). O6 has 1 Se at 1.68 Å and 2 Na at 2.36 and 2.44 Å. The shortest Na–Zn distance is 3.18 Å, Zn–Zn 3.49 Å and Na–Na 3.49 Å.", "Formation energy: −1.302 eV per atom, from bcc Na (space group Im-3m), hcp Zn (space group P6_3/mmc), trigonal Se (space group P3_121) and O₂ molecules.", "Magnetism: no moments survive from a start with parallel spins.", "Band gap (vdW-DF3-opt2): 3.52 eV, indirect, from the zone-boundary point k = (1, 0, 0) to a point near k = (0.25, 0, −0.25). The least direct gap is 3.60 eV, at a point near k = (0.89, 0, −0.3). Here k is in the reciprocal axes of the conventional cell."]}, "run_times": {"this_calculation": ["The learned potential PET-MAD, first guess at the structure, which DFT may not use (42 atoms): 13 s on 4 vCPUs (Intel Xeon).", "VASP, vdW-DF3-opt2 single point, 2 runs (42 atoms): 2.6 min (9 k-points, spin-polarised, light settings) and 7.0 min (50 k-points) on 32 vCPUs.", "The learned potential PET-OMat, finite-difference Hessian to precondition DFT's relaxation (42 atoms): 13 s on 4 vCPUs (Intel Xeon).", "VASP, vdW-DF3-opt2 relaxation (42 atoms, 9 k-points, 5 steps): 9.0 min on 32 vCPUs (Intel Xeon).", "VASP, vdW-DF3-opt2 single point with band energies (42 atoms, 16 k-points, bands at 105 k-points): 20 min on 32 vCPUs (Intel Xeon).", "Together these used 21 vCPU-hours."]}}